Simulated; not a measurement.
{"formula": "Li2CaHfF8", "space_group": "I-4", "property": "band gap", "method": {"name": "HSE06, without phonons or spin–orbit coupling, but for the values that name the coupling", "program": "dft"}, "notes": ["HSE06's band edges were sought on its k-mesh, at points where the ground state's bands lie at or near their edges, and where its own levels pointed to a narrower gap. So a place that symmetry doesn't fix is usually taken from those bands, and is only rough.", "The change that spin–orbit coupling makes to the gap is from HSE06 made self-consistent with it.", "Coordinates of k are in the reciprocal axes of the conventional cell."], "structure": {"cell": {"a": 5.089, "c": 10.495}, "sites": [["Li", "2a", 0, 0, 0], ["Li", "2c", 0, 0.5, 0.25], ["Ca", "2b", 0, 0, 0.5], ["Hf", "2d", 0, 0.5, 0.75], ["F", "8g", 0.1468, 0.2874, 0.9112], ["F", "8g", 0.1843, 0.7856, 0.3203]], "relaxed_in": "r²SCAN", "starting_structure": "a measured one from the Crystallography Open Database"}, "values": {"band_gap_eV": 9.47, "gap_type": "indirect", "valence_top_at": "near k = (0.1, 0.2, 1)", "conduction_bottom_at": "zone-boundary point k = (0.5, 0.5, 0)", "least_direct_gap_eV": 9.52, "least_direct_gap_at": "near k = (0.19, 0.3, 1)", "band_gap_with_spin_orbit_eV": 9.46, "least_direct_gap_with_spin_orbit_eV": 9.51}, "ground_state": {"method": "r²SCAN", "program": "dft", "energy_above_hull_meV_per_atom": 0, "band_gap_eV": 7.81, "band_gap_with_spin_orbit_eV": 7.79, "magnetic_order": "none"}, "notes_on_the_results": {"on_the_method": {"known_error": "In our tests on 19 halides to which it gave over 6 eV, HSE06 was 2 eV narrower than the measured gap on average."}}, "run_times": {"this_property": ["HSE06 single point with band energies, 2 runs (12 atoms): 16 s (32 k-points, bands at 3 k-points) and 20 s (4×4×4 k-mesh, bands at 2 k-points) on 16 vCPUs (AMD EPYC).", "HSE06+SOC single point with band energies (12 atoms, 32 k-points, bands at 3 k-points): 93 s on 16 vCPUs (AMD EPYC).", "Together these used 34 vCPU-minutes."]}}